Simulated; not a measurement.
{"formula": "Cs2UO2F4", "space_group": "C2/m", "property": "orbital make-up of the electronic states", "method": {"name": "r²SCAN, with Löwdin's projections of the states", "program": "our DFT code", "known_error": "In our tests on 61 crystals, our DFT code and VASP agreed within 0.05 eV on a centre and 1 point on a share nine times in ten, but another choice of orbitals often changes a share by 10 to 60% of itself, and typically moves a centre by 0.1 eV, or by 0.3 for an early metal's d and 0.7 for a metal's p."}, "notes": ["Our DFT code projects the states on free atoms' orbitals, made orthogonal by Löwdin's method, and our own script averages over energy, so counts and shares are approximate.", "A shell's centre is the mean energy of the middle 80% of its filled states, over all its element's atoms, and its marks are the means around their 10% and 90% points. Its count includes its share of the bonds, so a formally empty shell has one too.", "What a shell has below the lowest energy that is counted, as in the 2s bands of N, O and F, is left out, so its count can be short.", "Energies are from the valence-band top, and states are counted down to −12 eV, or −17 for Cs 5p. A shell may have gaps between its marks, so its centre is a mean and needn't be a level. Weight in a distant band can pull a mark far out, and the centre too.", "In reality the 5f states of U are much changed by spin–orbit coupling and by correlation, which are left out, so their figures are only a rough guide.", "The shares of the highest filled and the lowest empty state are means over any states that are degenerate with them. Those within 0.3 eV can differ, since a flatter band nearby can outweigh that state.", "The rest of the states lies in shells that aren't named, such as most elements' outer s, or in no orbital, as between the atoms. Most metals' empty p shells aren't projected on, so their neighbours' counts and shares take in part of that weight.", "The empty d shell of Cs isn't projected on, so the other atoms' shares take in part of that weight.", "The d shell of U is wide enough to take in part of the neighbours' states, so its weight in the filled states can be too high.", "These states are calculated without spin–orbit coupling, which would split Cs 5p.", "The remaining notes are on the crystal's structure and ground state.", "Where empty 5f levels set the gap, that in r²SCAN can be far narrower than a hybrid functional's, and we haven't tested it against measurement.", "With spin–orbit coupling a gap in r²SCAN is usually too narrow, so it needn't be nearer the real one than the gap without."], "values": {"filled_shells": {"Cs 5p": {"electrons_per_atom": 5.9, "centre_eV": -5.58, "lower_mark_eV": -5.9, "upper_mark_eV": -4.4}, "U 6d": {"electrons_per_atom": 1.6, "centre_eV": -3.02, "lower_mark_eV": -4.6, "upper_mark_eV": -1.8}, "U 5f": {"electrons_per_atom": 2.6, "centre_eV": -1.52, "lower_mark_eV": -2.8, "upper_mark_eV": 0.0}, "O 2p": {"electrons_per_atom": 4.5, "centre_eV": -1.74, "lower_mark_eV": -3.6, "upper_mark_eV": -0.7}, "F 2p": {"electrons_per_atom": 5.5, "centre_eV": -2.38, "lower_mark_eV": -3.4, "upper_mark_eV": -1.2}}, "shares_within_0.3_eV_of_the_valence_band_top_percent": {"U 5f": 39, "O 2p": 33, "F 2p": 17, "the rest": 11}, "shares_within_0.3_eV_of_the_conduction_band_bottom_percent": {"U 5f": 99}, "shares_of_the_highest_filled_state_percent": {"U 5f": 38, "O 2p": 32, "F 2p": 20, "the rest": 11}, "shares_of_the_lowest_empty_state_percent": {"U 5f": 100}}, "structure": {"cell": {"a": 11.098, "b": 6.678, "c": 4.981, "beta": 91.66}, "sites": [["Cs", "4i", 0.3361, 0, 0.6966], ["U", "2a", 0, 0, 0], ["O", "4i", 0.1317, 0, 0.2252], ["F", "8j", 0.0856, 0.2438, 0.7776]], "relaxed_in": "r²SCAN", "starting_structure": "a calculated one, made by putting other elements into a structure from the Materials Project or the Crystallography Open Database and relaxing it with the learned potential PET-OMat"}, "ground_state": {"method": "r²SCAN", "program": "our DFT code", "energy_above_hull_meV_per_atom": 0, "magnetic_order": "none"}, "notes_on_the_results": {"notes": ["The highest energy at which Cs 5p holds most of the states is −5.28 eV, and the next band begins 1.75 eV above that."]}, "run_times": {"this_property": ["Our DFT code, r²SCAN single point with density of states (9 atoms, 5×5×5 k-mesh, 1,100-point k-mesh for the density of states): 20 s on 16 vCPUs (Intel Xeon)."]}}